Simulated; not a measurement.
{"formula": "SrVO3", "space_group": "I4/mcm", "property": "altermagnetism and spin splitting", "method": {"name": "r²SCAN+U (U = 1 eV on V)", "program": "dft", "known_error": "Its classing of a given order agreed with a second analysis for all 137 antiferromagnets in our tests, so it is as sure as the calculated order and structure."}, "notes": ["The remaining notes are on the crystal's structure and ground state.", "r²SCAN+U can choose the wrong magnetic order, or give one to a crystal that really has none.", "A U can give moments to a compound with one d electron that really has none, as it does the metal SrVO₃, and VO₂, whose ions really pair.", "With a U, an order of the d orbitals can distort a crystal far more than it really does."], "structure": {"cell": {"a": 5.403, "c": 7.871}, "sites": [["Sr", "4a", 0, 0, 0.25], ["V", "4d", 0, 0.5, 0], ["O", "4b", 0, 0.5, 0.25], ["O", "8h", 0.2416, 0.7416, 0]], "relaxed_in": "r²SCAN+U (U = 1 eV on V)", "starting_structure": "a calculated one from the Open Quantum Materials Database"}, "values": {"is_altermagnet": false, "largest_spin_moment_within_a_sphere_μB": 0.74}, "ground_state": {"method": "r²SCAN+U", "program": "dft", "energy_above_hull_meV_per_atom": 0, "magnetic_order": "antiferromagnetic"}, "notes_on_the_results": {"notes": ["In the calculated order, spins are parallel out to 3.82 Å, and opposed in all of the V–V pairs at 3.94 Å and in none at 5.40 Å. The real crystal's pattern can be another.", "It isn't an altermagnet, since a translation takes one spin's atoms to the other's, which makes the two spins' bands the same at every k-point. None of the orders that were searched is one.", "The remaining notes are on the crystal's structure and ground state.", "The crystal's relaxation began in space group R-3c with 10 atoms in the primitive cell, and didn't keep that symmetry, though it ended within 0.03 Å of some that it had lacked."]}}